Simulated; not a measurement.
{"formula": "Bi4Te3S3", "space_group": "R3m", "property": "quasiparticle band gap", "method": {"name": "G₀W₀ from r²SCAN, without phonons or spin–orbit coupling", "program": "dft", "known_error": "In our tests on nine simple compounds of Tl, Pb or Bi, G₀W₀ from r²SCAN was 0.7 eV too wide on average without spin–orbit coupling."}, "notes": ["Spin–orbit coupling on Bi and Te can narrow the gap by tenths of an eV or more where their p or d states form a band edge, above all a degenerate one.", "The DFT code gives the quasiparticle levels, and our own scripts extrapolate them in plane waves and k-points and interpolate them onto a denser mesh of k-points."], "structure": {"cell": {"a": 4.197, "c": 59.633}, "sites": [["Bi", "3a", 0, 0, 0], ["Bi", "3a", 0, 0, 0.1013], ["Bi", "3a", 0, 0, 0.4937], ["Bi", "3a", 0, 0, 0.6072], ["Te", "3a", 0, 0, 0.1907], ["Te", "3a", 0, 0, 0.4046], ["Te", "3a", 0, 0, 0.9103], ["S", "3a", 0, 0, 0.3038], ["S", "3a", 0, 0, 0.689], ["S", "3a", 0, 0, 0.7979]], "relaxed_in": "r²SCAN+rVV10", "starting_structure": "a calculated one from the Materials Project"}, "values": {"band_gap_eV": 0.77, "gap_type": "direct", "valence_top_at": "Γ", "conduction_bottom_at": "Γ", "least_direct_gap_eV": 0.77, "numerical_error_eV": 0.06, "quasiparticle_weight_at_valence_top": 0.76, "quasiparticle_weight_at_conduction_bottom": 0.78, "gap_between_the_same_states_in_r²SCAN_eV": 0.57, "gap_between_the_same_states_with_bare_exchange_eV": 4.1, "band_gap_with_spin_orbit_eV": null}, "measured": ["Measured on Bi2Te1.5S1.5 (alloy, R-3m): band gap 0.2 eV (ARPES at 10-80 K)."], "ground_state": {"method": "r²SCAN+rVV10", "program": "dft", "energy_above_hull_meV_per_atom": 14, "band_gap_eV": 0.54, "band_gap_with_spin_orbit_eV": 0.0, "magnetic_order": "none"}, "notes_on_the_results": {"notes": ["G₀W₀ starts from r²SCAN without rVV10, whose gap on this structure is 0.57 eV.", "On 49 k-points, with the screening and the empty bands cut off at 100 eV, G₀W₀'s gap is an unconverged 0.70 eV. Extrapolating the mesh, from 25 and 49 points, changes that by −0.01 eV. Extrapolating the basis, by runs with harder PAW files and cutoffs of up to 260 eV on a coarser mesh, and by a remainder that is fitted to higher cutoffs in small cells, changes it by +0.09 eV. The numerical error is about ±0.06 eV, mostly from the basis.", "The gap with spin–orbit coupling isn't given as a value. The coupling leaves r²SCAN with little or no gap. Adding its shifts all the same would leave 0.25 eV, which may be far out."]}, "run_times": {"this_property": ["G₀W₀@r²SCAN quasiparticle energies with their ground state, 3 runs (10 atoms): from 20 s (25 k-points, 751 bands, 100 eV screening cutoff) to 64 s (4 k-points, 2,965 bands, 260 eV screening cutoff) on 16 vCPUs (AMD EPYC), summing to 2.2 min.", "G₀W₀@r²SCAN quasiparticle energies with their ground state, 3 runs (10 atoms, 4 k-points): from 15 s (751 bands, 100 eV screening cutoff) to 67 s (1,538 bands, 165 eV screening cutoff) on 4 vCPUs (AMD EPYC), summing to 1.9 min.", "r²SCAN+rVV10 single point with band energies, 2 runs (10 atoms, 100 k-points): 10 s (bands at 2 k-points) and 14 s (bands at 7 k-points) on 4 vCPUs (AMD EPYC).", "r²SCAN single point, 2 runs (10 atoms): 12 s (49 k-points) and 20 s (169 k-points) on 4 vCPUs (AMD EPYC).", "r²SCAN single point with band energies, 3 runs (10 atoms, 100 k-points): from 13 s (bands at 7 k-points) to 35 s (bands at 55 k-points) on 4 vCPUs (AMD EPYC), summing to 70 s.", "r²SCAN+SOC single point with band energies (10 atoms, 49 k-points, with a search for the band edges over many further k-points): 54 s on 16 vCPUs (AMD EPYC).", "r²SCAN single point with band energies (10 atoms, 100 k-points, bands at 2 k-points): 10 s on 4 vCPUs (AMD EPYC).", "Together these used 66 vCPU-minutes."]}}